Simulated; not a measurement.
{"formula": "K2SrMnCl6", "space_group": "P2_1/c", "property": "relaxed structure and formation energy", "method": {"name": "r²SCAN+U+rVV10 (U = 1.7 eV on Mn)", "program": "dft", "known_error": "On oxides and halides with a U in our tests, it missed measured formation enthalpies by 0.03 eV per atom and volumes by 2% on average. Its competing phases and elements may have used any of our builds. Put on one zero, their energies agreed within 0.13 meV per atom in nine of ten, but about one magnetic run in fifty ended in another state."}, "notes": ["A learned potential took the relaxation's first steps, and DFT finished it. No distortion of lower symmetry was looked for, except any that an order of spins or orbitals brings, so the crystal may be unstable against one.", "The hull is built from a list of measured and predicted phases of these elements, in the same method. Most of those were relaxed by a learned potential and then loosely by DFT, which in a few left the potential's cell as it was.", "The energies of the metals with a U, and of O₂, F₂ and Cl₂, each have a shift that is fitted to measured formation enthalpies.", "A label such as Cl1 counts that element's sites, in the structure's order.", "The formation energy is relative to bcc K, fcc Sr (ferromagnetic in r²SCAN+rVV10, unlike the real metal; the moments lower that metal by about 8 meV per Sr atom), Mn's fitted energy and Cl₂'s fitted energy.", "Our list of phases has no other structure of this formula, so none was compared.", "In our tests on five chlorides and bromides, the gap in r²SCAN with a U was up to 1.5 eV too narrow.", "r²SCAN+U+rVV10 can choose the wrong magnetic order, or give one to a crystal that really has none."], "caution": "Some of these results are doubtful; see the notes after them.", "values": {"formation_energy_eV_per_atom": -2.24, "energy_above_hull_meV_per_atom": 31, "band_gap_eV": 4.88, "gap_is_direct": false, "least_direct_gap_eV": 4.96, "density_g_per_cm3": 2.62, "volume_Å3_per_atom": 27.48, "magnetic_order": "antiferromagnetic", "kind_of_order_is_decided_in_this_method": false, "net_moment_μB_per_formula_unit": 0.0, "dimensions_of_bonding": 3, "is_polar": false, "nearest_neighbours_Å": {"Mn–Cl": 2.53, "Sr–Cl": 2.84, "K–Cl": 3.1}, "neighbours": {"K": "8 Cl at 3.10 to 3.65 Å [1 more Cl at 4.19 Å]", "Sr": "6 Cl (2 at 2.84 and 4 at 2.86 Å) [SrCl₆ octahedron]", "Mn": "6 Cl (2 at 2.53, 2 at 2.54 and 2 at 2.56 Å) [MnCl₆ octahedron]", "Cl1": "1 Mn at 2.53 Å, 1 Sr at 2.84 Å and 2 K at 3.10 and 3.12 Å", "Cl2": "1 Mn at 2.54 Å, 1 Sr at 2.86 Å and 3 K (1 at 3.10, 1 at 3.32 and 1 at 3.65 Å)", "Cl3": "1 Mn at 2.56 Å, 1 Sr at 2.86 Å and 3 K (1 at 3.12, 1 at 3.33 and 1 at 3.56 Å)"}, "lowest_mixture_of_other_formulas": [{"formula": "KMnCl3", "space_group": "Pnma", "share_of_atoms": 0.417, "formation_energy_eV_per_atom": -1.919, "structure_is_from": "the Materials Project"}, {"formula": "KSr2Cl5", "space_group": "P2_1/c", "share_of_atoms": 0.4, "formation_energy_eV_per_atom": -2.715, "structure_is_from": "the Materials Project"}, {"formula": "K4MnCl6", "space_group": "R-3c", "share_of_atoms": 0.183, "formation_energy_eV_per_atom": -2.097, "structure_is_by_analogy": true}], "energy_above_that_mixture_meV_per_atom": 31}, "structure": {"cell": {"a": 7.099, "b": 7.518, "c": 12.438, "beta": 124.12}, "sites": [["K", "4e", 0.279, 0.0765, 0.7527], ["Sr", "2a", 0, 0, 0], ["Mn", "2d", 0.5, 0, 0.5], ["Cl", "4e", 0.1613, 0.0285, 0.2666], ["Cl", "4e", 0.2587, 0.6821, 0.0521], ["Cl", "4e", 0.3798, 0.2111, 0.0552]], "relaxed_in": "r²SCAN+U+rVV10 (U = 1.7 eV on Mn)", "before_relaxation": {"source": "a calculated one from the Alexandria database", "space_group": "P2_1/c", "cell": {"a": 7.293, "b": 7.581, "c": 12.683, "beta": 124.45}, "sites": [["K", "4e", 0.2732, 0.0656, 0.7523], ["Sr", "2a", 0, 0, 0], ["Mn", "2d", 0.5, 0, 0.5], ["Cl", "4e", 0.1701, 0.0279, 0.2676], ["Cl", "4e", 0.2654, 0.6872, 0.0484], ["Cl", "4e", 0.3694, 0.2168, 0.0532]]}}, "notes_on_the_results": {"notes": ["Through its 6 Cl, Sr shares corners with 6 Mn. Through its 6 Cl, Mn shares corners with 6 Sr. That count leaves out K.", "The magnetic order is undecided, since the lowest states are too close to rank with confidence. The spins lie 7.1 Å or more apart and hardly couple, so they would be paramagnetic at all but the lowest temperatures.", "Occupations of the d shells' natural orbitals, out of 1 for each spin, with U = 1.7 eV on Mn: Mn, majority 1.00 × 3, 0.99 × 2 and minority 0.09 × 2, 0.02 × 3.", "The band gap is indirect, from the zone-boundary point k = (0, 0.5, 0.5) to Γ. The least direct gap lies at a point near k = (0.21, 0.13, −0.7). Here k is in the reciprocal axes of the conventional cell."]}, "run_times": {"relaxation_and_ground_state": ["The learned potential PET-OMat, first guess at the structure, which DFT may not use (20 atoms): 15 s on 4 vCPUs (Intel Xeon).", "r²SCAN+U+rVV10 single point, 12 runs (spin-polarised): from 7 s (20 atoms, 24 k-points, light settings) to 23 s (20 atoms, 72 k-points) on 16 vCPUs (Intel Xeon), summing to 2.8 min.", "r²SCAN+U+rVV10 relaxation (20 atoms, 24 k-points, spin-polarised, 5 steps): 19 s on 16 vCPUs (Intel Xeon).", "r²SCAN+U+rVV10 single point with band energies, 3 runs (20 atoms, 72 k-points, spin-polarised): from 29 s (bands at 15 k-points) to 72 s (bands at 74 k-points) on 16 vCPUs (Intel Xeon), summing to 2.5 min.", "Together these used 91 vCPU-minutes."]}}